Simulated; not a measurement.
{"formula": "Bi3O5", "space_group": "P-1", "property": "refractive index and optical absorption", "method": {"name": "r²SCAN by independent particles, moved to HSE06's gap, without excitons, local fields, phonons or spin–orbit coupling", "program": "dft", "known_error": "In our tests on 54 crystals with direct gaps over 1.2 eV, it missed the refractive index measured below the gap by 3% on average, while Abbe numbers were about a quarter too high, and absorption near the edge was often only half the measured."}, "notes": ["If p, d or f levels of Bi form a band edge, spin–orbit coupling mixes them, which can brighten a weak or forbidden transition, though not one that parity forbids, and can shrink the spread between polarisations.", "The onsets share the error of HSE06's gap. In our tests on 150 semiconductors to which it gave 1 to 4 eV, HSE06 missed the measured gap by 0.3 eV on average, and was up to about 1 eV too narrow in ionic ones.", "Coordinates of k are in the reciprocal axes of the conventional cell.", "The remaining notes are on the crystal's structure and ground state.", "The gap in r²SCAN is typically 20 to 30% too narrow, by our tests."], "caution": "Some of these results are doubtful; see the notes after them.", "values": {"refractive_index_at_long_wavelengths": 2.38, "electronic_permittivity": 5.64, "refractive_index_at_589_nm": 2.6, "refractive_index_at_589_nm_by_polarisation": {"nearly perpendicular to the ac plane": 2.43, "at 26° from a": 2.48, "at 25° from c": 2.86}, "birefringence_at_long_wavelengths": 0.179, "birefringence_at_589_nm": 0.433, "abbe_number": null, "onset_of_direct_absorption_at_1_per_μm_eV": 2.35, "onset_above_band_gap_eV": 0.16, "onset_of_direct_absorption_at_10_per_μm_eV": 2.55, "direct_absorption_at_589_nm_per_μm": 0, "efficiency_of_an_ideal_solar_cell_0.5_μm_thick_by_direct_absorption_percent": 14.2}, "structure": {"cell": {"a": 5.748, "b": 6.689, "c": 8.087, "alpha": 69.87, "beta": 89.49, "gamma": 67.78}, "sites": [["Bi", "1a", 0, 0, 0], ["Bi", "1b", 0, 0, 0.5], ["Bi", "2i", 0.2915, 0.4031, 0.1604], ["Bi", "2i", 0.3288, 0.3581, 0.6457], ["O", "2i", 0.0712, 0.3017, 0.9735], ["O", "2i", 0.096, 0.3402, 0.3839], ["O", "2i", 0.1451, -0.0024, 0.768], ["O", "2i", 0.3573, 0.7228, 0.1444], ["O", "2i", 0.3922, 0.6845, 0.5502]], "relaxed_in": "r²SCAN", "starting_structure": "a calculated one from the Alexandria database"}, "ground_state": {"method": "r²SCAN", "program": "dft", "energy_above_hull_meV_per_atom": 64, "magnetic_order": "none"}, "notes_on_the_results": {"notes": ["Every transition is moved up by 0.71 eV, which makes the least direct gap 2.35 eV, as in HSE06. The band gap in HSE06 is 2.19 eV, and without phonons nothing is absorbed between the two.", "The transition across r²SCAN's least direct gap, at a point near k = (−0.43, 0.12, 0.37), is weak: its Kane energy 2|p|²/m is 0.52 eV, as a mean over polarisations. No transition at that point up to 3.0 eV higher has a mean Kane energy of 1 eV.", "Some polarisation reaches 1 per μm at 2.35 eV, and at 2.64 eV all of them do, a spread of 0.29 eV. The first polarisation lies at 28° from c and the last at 44° from b, 87° apart.", "Up to 9 eV, the mean ε₂, smoothed, has peaks of 2.0 at 2.6 eV and 7.2 at 6.3 eV.", "The mean index rises by 0.1936 from 656 to 486 nm, for an Abbe number of 8.3, which doesn't count, since the crystal absorbs at or near those wavelengths.", "Sunlight (AM1.5G) offers 10.7 mA/cm² above the band gap of 2.19 eV, of which a film 500 nm thick on a mirror, with no reflection at its front, absorbs 8.2 by direct transitions. With only the radiative loss of a perfect absorber with that gap, a film's efficiency would be 14.2%.", "Spin–orbit coupling, which is left out, narrows the least direct gap by 0.06 eV, and may move the onsets by as much."]}, "run_times": {"this_property": ["HSE06 single point with band energies (16 atoms, 48 k-points, bands at 6 k-points): 44 s on 16 vCPUs (AMD EPYC).", "r²SCAN single point with independent-particle optics (16 atoms, 72 k-points, 55 empty bands): 18 min on 4 vCPUs (AMD EPYC).", "r²SCAN single point with independent-particle optics (16 atoms, 72 k-points, 1 k-point for the optics, 25 empty bands): 11 s on 16 vCPUs (AMD EPYC).", "Together these used 87 vCPU-minutes."]}}